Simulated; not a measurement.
{"formula": "Ce3AgGeS7", "space_group": "P6_3", "property": "a calculation that gave no result", "of": {"calculation": "the dielectric response"}, "method": {"name": "the dielectric response, for the crystal as relaxed in r²SCAN", "program": "dft"}, "notes": ["Perturbation theory here doesn't take r²SCAN with spin. So this calculation moves atoms for the vibrations and the Born charges, and takes the electronic permittivity from HSE06, or failing that from PBEsol. It also repeats the whole in PBEsol, for comparison.", "The remaining notes are on the crystal's structure and ground state.", "r²SCAN leaves the 4f electron of trivalent Ce at the Fermi level, which can make an insulator a metal. A partly filled 4f shell has several states in r²SCAN, and a calculation can end in one that is up to 0.1 eV per atom above the lowest.", "r²SCAN can choose the wrong magnetic order, or give one to a crystal that really has none."], "caution": "The crystal's structure or ground state is in some doubt; see the notes after the results.", "structure": {"cell": {"a": 10.391, "c": 5.852}, "sites": [["Ag", "2a", 0, 0, 0], ["Ce", "6c", 0.1265, 0.3595, 0.4456], ["Ge", "2b", "1/3", "2/3", 0.8602], ["S", "2b", "1/3", "2/3", 0.2341], ["S", "6c", 0.0935, 0.2665, 0.9643], ["S", "6c", 0.1089, 0.587, 0.7086]], "relaxed_in": "r²SCAN", "starting_structure": "a calculated one from the Materials Project"}, "ground_state": {"method": "r²SCAN", "program": "dft", "energy_above_hull_meV_per_atom": 0, "magnetic_order": "ferromagnetic", "kind_of_order_is_decided_in_this_method": false}, "notes_on_the_results": {"notes": ["The electrons, or their response, did not reach self-consistency.", "The remaining notes are on the crystal's structure and ground state.", "The magnetic order is undecided, since the lowest states are too close to rank with confidence.", "Beside the open 4f shell of trivalent Ce, the gap in r²SCAN usually opens at the 4f levels, and one of this size was typically a third of HSE06's in our tests."]}, "run_times": {"this_calculation": ["r²SCAN finite-difference Γ-point phonons with their ground state, with its SCF unconverged, 2 runs (24 atoms, 54 k-points, spin-polarised): 3.1 to 12 min each on 16 vCPUs."]}}